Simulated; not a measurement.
{"formula": "TcClF3", "space_group": "Cmmm", "property": "magnetic ground state among collinear orders", "method": {"name": "r²SCAN+rVV10", "program": "dft", "known_error": "On insulators without a U in our tests, it told rightly whether a magnet has a net moment or is an antiferromagnet in 124 of 135, missed measured ordered moments by 0.4 μB on average, and gave an order to 9 of 22 that really have none. Its competing phases and elements may have used any of our builds. Put on one zero, their energies agreed within 0.13 meV per atom in nine of ten, but about one magnetic run in fifty ended in another state."}, "notes": ["The moments are spins alone, and a site's is that within a sphere whose radius is about 0.4 of its atom's shortest bond. That holds only a third to three quarters of a 4d or 5d ion's spin.", "A label such as F2 counts that element's sites, in the structure's order.", "Without a U, the gap in r²SCAN+rVV10 of a compound with moments on an open d shell can be several times too narrow."], "caution": "Some of these results are doubtful; see the notes after them.", "structure": {"cell": {"a": 7.287, "b": 7.357, "c": 6.018}, "sites": [["Tc", "4k", 0, 0, 0.2331], ["Cl", "4g", 0.2506, 0, 0], ["F", "4h", 0.1702, 0, 0.5], ["F", "8n", 0, 0.2561, 0.2504]], "relaxed_in": "r²SCAN+rVV10", "starting_structure": "a calculated one from the Alexandria database"}, "values": {"magnetic_order": "antiferromagnetic", "kind_of_order_is_decided_in_this_method": true, "net_moment_μB_per_formula_unit": 0.0, "site_moments_μB": {"Tc": [1.29, -1.29], "F2": [0.15, -0.15]}, "list_of_orders_from_another_structure_or_filling": [{"order": "the ground state's order (spins opposed in all of the Tc–Tc pairs at 2.81 Å, all at 3.21 Å and none at 5.18 Å)", "energy_meV_per_magnetic_atom": -155}, {"order": "spins opposed in all of the Tc–Tc pairs at 2.81 Å, all at 3.21 Å and all at 5.18 Å", "energy_meV_per_magnetic_atom": -154}, {"order": "spins opposed in all of the Tc–Tc pairs at 2.81 Å, none at 3.21 Å and none at 5.18 Å", "energy_meV_per_magnetic_atom": -152}, {"order": "spins opposed in all of the Tc–Tc pairs at 2.81 Å, none at 3.21 Å and all at 5.18 Å", "energy_meV_per_magnetic_atom": -151}, {"order": "parallel spins", "energy_meV_per_magnetic_atom": 0}]}, "ground_state": {"method": "r²SCAN+rVV10", "program": "dft", "energy_above_hull_meV_per_atom": 96}, "notes_on_the_results": {"notes": ["By their coarse meshes of k-points, the list's energies can be several meV off.", "The runs in the list of orders had another structure, spin state or filling of the orbitals than the ground state, so their energies don't measure the coupling of its spins.", "The crystal's relaxation began in space group C2/m with 10 atoms in the primitive cell, and ended within 0.03 Å of the higher symmetry of space group Cmmm.", "Spins are opposed in all of the Tc–Tc pairs at 2.81 Å and in all at 3.21 Å. The spins form alternating (001) layers, 2.8 to 3.2 Å apart.", "This is the lowest state found from 22 collinear starts. The list's distances and energies, per Tc, are from rougher runs with fewer k-points, on one structure close to the final one. With the two compared states relaxed and with the full k-points, this state lies 48 meV per Tc below parallel spins. The list leaves out further states, from −12.9 up.", "Parallel spins gain 104 meV per Tc when they are relaxed from the opposed order's symmetrised structure, with the net moment held at 6 μB in the primitive cell, instead of the 4.0 that they had reached freely. That shifts atoms by up to 0.19 Å, and the gain includes any tilts or other moves that come with it. The comparison of the orders is with that state."]}}